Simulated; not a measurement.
{"formula": "MnAs", "space_group": "P6_3/mmc", "property": "relaxed structure and ground state", "method": {"name": "r²SCAN", "program": "dft", "in_general": "The crystal is relaxed with density functional theory in a plane-wave PAW code, using r²SCAN, a meta-GGA functional, with spin. DFT starts from a learned potential's guess (PET-MAD or PET-OMat) where that lies near the starting structure, and from the starting structure too where the guess goes far. A few collinear magnetic orders are tried wherever a moment survives, and the relaxation keeps the starting symmetry unless such an order lowers it. All this is at 0 K, for perfectly ordered crystals, without zero-point energy, spin–orbit coupling, a Hubbard U or long-range dispersion forces.", "caveats": ["In our tests r²SCAN made most magnetic metals' net moments too large, a few by over half. A weak moment can be several times too large, and even a large one may not be real.", "It is sometimes given in P6₃mc, a subgroup of this structure's P6₃/mmc."]}, "notes": ["In our tests r²SCAN made most magnetic metals' net moments too large, a few by over half. A weak moment can be several times too large, and even a large one may not be real."], "structure": {"cell": {"a": 3.748, "c": 5.707}, "sites": [["Mn", "2a", 0, 0, 0], ["As", "2c", "1/3", "2/3", 0.25]], "relaxed_in": "r²SCAN", "starting_structure": "a measured one from the Crystallography Open Database", "before_relaxation": {"space_group": "P6_3/mmc", "cell": {"a": 3.71, "c": 5.691}, "sites": [["Mn", "2a", 0, 0, 0], ["As", "2c", "1/3", "2/3", 0.25]]}}, "values": {"volume_Å3_per_atom": 17.36, "density_g_per_cm3": 6.21, "formation_energy_eV_per_atom": -0.446, "cohesive_energy_eV_per_atom": 3.5, "band_gap_eV": 0.0, "magnetic_order": "ferromagnetic", "net_spin_moment_μB_per_formula_unit": 3.66, "largest_atomic_spin_moment_μB": 3.73}, "measured": ["Measured at an unlisted temperature: a = 3.710 Å and c = 5.691 Å (Wyckoff, Crystal Structures, volume 1, 1963; COD 9008898). That cell is probably in the old kX units, and so may be 0.2% too short. The relaxed volume is 2.4% larger."], "notes_on_the_results": {"notes": ["Relaxed MnAs: space group P6_3/mmc, 4 atoms in the primitive cell, 17.36 Å³ per atom, 6.21 g/cm³", "Neighbours: Mn has 6 As at 2.59 Å and 2 Mn at 2.85 Å [MnAs₆ octahedron]. As has 6 Mn at 2.59 Å.", "Formation energy: −0.446 eV per atom, from antiferromagnetic δ-Mn (space group Im-3m, lower in r²SCAN than its usual form) and black As (space group Cmce, not its usual form).", "Magnetism: ferromagnetic, with a net moment of 3.66 μB per formula unit (μ₀M = 1.227 T). The moments within atomic spheres, whose radii are about 0.4 of each atom's shortest bond and so grow with it, are Mn 3.73, As −0.17 μB.", "This is the lowest state found from nine collinear starts. On the structure relaxed from parallel spins, rougher runs with fewer k-points give the states these energies in meV per Mn, by the share of Mn–Mn pairs that are opposed: parallel, 0; half at 2.86 Å, none at 3.75 Å and none at 6.49 Å, +67; all at 2.86 Å, 2/3 at 3.75 Å and 2/3 at 6.49 Å, +78; all at 2.86 Å, 2/3 at 3.75 Å and 1/3 at 6.49 Å, +84. With each relaxed and with the full k-points, the best other state of short period lies 74 meV per Mn higher. An order that turns over less often, as with two layers up and two down, or unevenly, as with one spin in four, lies closer to parallel spins, at +58 meV per Mn with the full k-points, but isn't counted as the best other state. The list leaves out further states, from +91 up.", "Band gap (r²SCAN): none, so it is a metal. The density of states at the Fermi level, averaged over about 0.1 eV, is 0.40 per eV per atom. Its spin polarisation is 8%, in favour of the majority spin."]}, "run_times": {"this_calculation": ["The learned potential PET-OMat, first guess at the structure, which DFT may not use (4 atoms): 8 s on 4 vCPUs (Intel Xeon).", "r²SCAN single point, 9 runs (spin-polarised): from 5 s (4 atoms, 196 k-points) to 21 s (8 atoms, 845 k-points) on 4 vCPUs (AMD EPYC), summing to 92 s.", "r²SCAN single point, 4 runs (spin-polarised): from 9 s (8 atoms, 616 k-points) to 14 s (16 atoms, 216 k-points, light settings) on 16 vCPUs, summing to 47 s.", "r²SCAN relaxation (4 atoms, 700 k-points, spin-polarised, 6 steps): 12 s on 4 vCPUs (AMD EPYC).", "r²SCAN relaxation, 5 runs (spin-polarised): from 6 s (8 atoms, 280 k-points, 5 steps) to 14 s (8 atoms, 616 k-points, 6 steps) on 16 vCPUs (AMD EPYC), summing to 53 s.", "r²SCAN single point with band energies (4 atoms, 3,600 k-points, bands at 252 k-points, spin-polarised): 8 s on 16 vCPUs (AMD EPYC).", "Together these used 36 vCPU-minutes."]}}